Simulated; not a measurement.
{"molecule": "ZrCpMe", "what": "The cross section and rate for the ionisation of (cyclopentadienyl)(methyl)zirconium by electrons, with its polarisability, in the gas", "formula": "C6H8Zr", "ligands": {"Cp": "cyclopentadienyl", "Me": "methyl"}, "about": "Each species is calculated as one molecule in vacuum, in its lowest form found. Molecules are chosen to fill series, and some have never been made.", "series": ["The ions of MCpMe, in the gas", "The ions of ZrMeX, in the gas", "The ions of ZrCpX, in the gas", "The ions of ZrCpₙMe, in the gas", "The ions of ZrCp₂₋ₙMeₙ, in the gas", "The ions of ZrCpMeₙ, in the gas"], "method": {"structure": "The lowest form found of the neutral, a triplet, from starts that the learned potential OrbMol-v2 proposed. It was relaxed in ωB97X-D3(BJ), in PySCF.", "cross_section": "The binary-encounter-Bethe (BEB) model of Kim and Rudd (Phys. Rev. A 50, 3954), a formula with no fitted constant, on the binding and kinetic energies of Hartree–Fock orbitals from PySCF 2.15.1. Those are in def2-TZVP. The level with the largest share (99%) of the orbital that ωB97X-D3(BJ)'s ion lacks is moved to ωB97M-V's vertical ionisation energy, as is any that lies above that, and the others keep Hartree–Fock's energies, which are often too deep. The rates depend strongly on those levels, so they're rougher than the peak. It's the total over all the ions that a collision gives, but leaves out excitation followed by autoionisation. Orbitals of like energies are listed together. Atoms beyond Ne have that basis uncontracted, and SBKJC core potentials, after Huo and Kim (Chem. Phys. Lett. 319, 576). Ionisation from those cores is left out.", "on_G₀W₀'s_levels": "The same sum, on ωB97X-D3(BJ)'s orbitals in that basis, with their binding energies from PySCF's G₀W₀ (density-fitted, by analytic continuation), and with no level moved. Each estimates a band of the photoelectron spectrum, without spin–orbit coupling, though beyond about 20 eV a real band often breaks up into satellites. Levels that DFT puts deeper than 40 eV only keep DFT's energies, and are marked so. A level's make-up is Löwdin's, in the free atoms' orbitals. Each spin has levels of its own, which only roughly stand for the ion's multiplets.", "dipole_and_polarisability": "ωB97M-V without its VV10 term, in PySCF, with all electrons in x2c-TZVPPall and diffuse functions. The polarisability is the electronic part alone, from the dipole in small static fields."}, "checks_against_measurements": ["On 1 measured peak cross section of a transition metal's compound, BEB on Hartree–Fock's levels is off by 0.30 Å² (2.0%), but that is too few to judge. BEB on G₀W₀'s levels is off by 9.7%.", "The rates, and the cross sections away from the peak, aren't checked.", "On 23 measured first photoelectron bands of transition metals' compounds (mostly closed shells), G₀W₀ is off by a mean of 0.25 eV (2.6%) and at most 0.7 eV, which passes the limit of 5% that was set beforehand. Their deeper levels aren't checked.", "On 16 measured polarisabilities (of hydrides, halides, three metallocenes and OsO4), ωB97M-V is off by a mean of 0.31 Å³ (3.6%), which passes the limit of 6% that was set beforehand, as do its trends. It had no case like this one, so this counts as unchecked."], "vertical_ionisation_energy_eV": {"ωB97M-V": 5.8, "PBE0-D3(BJ)": 5.92, "r²SCAN-D4": 6.02, "B2GP-PLYP-D3(BJ)": 5.93, "CCSD(T)": 6.03}, "Hartree–Fock_orbitals_[binding_eV,kinetic_eV,electrons]": [[6.2, 20.4, 1, "moved to the ionisation energy"], [7.8, 36.0, 1], [9.3, 29.6, 3], [9.6, 29.9, 3], [13.5, 24.3, 4], [14.6, 36.6, 4], [14.7, 25.9, 2], [15.3, 33.9, 4], [19.5, 25.9, 2], [20.4, 35.6, 4], [23.5, 32.4, 2], [26.4, 41.3, 4], [31.9, 39.3, 2], [38.9, 40.8, 3], [41.0, 40.1, 3], [66.5, 27.7, 1], [67.9, 27.4, 1], [305.5, 435.9, 12]], "BEB_cross_section_Å²": {"8 eV": 0.727, "10 eV": 1.75, "12 eV": 3.33, "15 eV": 5.55, "20 eV": 9.62, "30 eV": 15.1, "50 eV": 19.1, "70 eV": 19.7, "100 eV": 18.8, "200 eV": 14.6, "500 eV": 8.44, "1000 eV": 5.09}, "its_peak": {"eV": 68, "Å²": 19.7}, "BEB_rate_coefficient_for_Maxwellian_electrons_m³_per_s": {"kT = 2 eV": {"value": 2.3e-15, "with_the_methods'_highest_and_lowest_ionisation_energies": [2e-15, 2.3e-15]}, "kT = 3 eV": {"value": 1e-14, "with_the_methods'_highest_and_lowest_ionisation_energies": [9.6e-15, 1e-14]}, "kT = 5 eV": {"value": 4.3e-14, "with_the_methods'_highest_and_lowest_ionisation_energies": [4.2e-14, 4.3e-14]}, "kT = 10 eV": {"value": 1.7e-13, "with_the_methods'_highest_and_lowest_ionisation_energies": [1.7e-13, 1.7e-13]}}, "on_G₀W₀'s_levels": {"G₀W₀_levels_[binding_eV,kinetic_eV,electrons,make-up]": [[6.0, 21.7, 1, "47% Zr 4d, 45% Zr 5s"], [6.4, 35.6, 1, "90% Zr 4d"], [8.7, 31.7, 2, "74% C 2p"], [9.2, 31.0, 2, "86% C 2p"], [9.4, 30.9, 2, "85% C 2p"], [12.8, 24.8, 4, "57% C 2p, 38% H 1s"], [13.3, 37.1, 4, "78% C 2p"], [13.6, 30.8, 4, "79% C 2p"], [13.9, 34.9, 2, "70% C 2p, 27% H 1s"], [17.7, 26.2, 2, "56% C 2p, 30% H 1s"], [18.2, 36.4, 4, "48% C 2p, 25% C 2s"], [20.5, 33.2, 2, "50% C 2s, 42% H 1s"], [22.6, 42.0, 4, "54% C 2s, 29% C 2p"], [26.9, 39.8, 2, "62% C 2s, 22% C 2p"], [35.0, 40.6, 3, "97% Zr 4p"], [36.1, 40.3, 3, "97% Zr 4p"], [59.6, 27.8, 2, "97% Zr 4s", "DFT's"], [279.6, 435.5, 12, "99% C 1s", "DFT's"]], "BEB_cross_section_Å²": {"8 eV": 0.863, "10 eV": 2.17, "12 eV": 3.85, "15 eV": 6.68, "20 eV": 11.3, "30 eV": 17.4, "50 eV": 21.7, "70 eV": 22.2, "100 eV": 21.1, "200 eV": 16.3, "500 eV": 9.34, "1000 eV": 5.62}, "its_peak": {"eV": 66, "Å²": 22.3}, "BEB_rate_coefficient_for_Maxwellian_electrons_m³_per_s": {"kT = 2 eV": 2.6e-15, "kT = 3 eV": 1.2e-14, "kT = 5 eV": 5.1e-14, "kT = 10 eV": 2e-13}, "agreement": "Its first level, at 6.00 eV, is 3% above ωB97M-V's vertical ionisation energy. Its peak is 13% above that on Hartree–Fock's levels, and its rate at kT = 3 eV is 17% above theirs."}, "in_ωB97M-V": {"dipole_moment_D": 1.79, "mean_polarisability_Å³": 19.9}, "atoms_in_ωB97X-D3(BJ)_Å": "Zr 0.000 0.000 0.000; C -2.268 -0.872 0.107; C -2.453 0.518 -0.145; C -2.012 1.233 0.993; C -1.546 0.303 1.952; C -1.703 -1.005 1.413; H -2.566 -1.688 -0.552; H -2.879 0.955 -1.048; H -2.013 2.318 1.105; H -1.155 0.547 2.941; H -1.493 -1.942 1.930; C 2.034 -0.440 -0.912; H 2.220 -1.512 -1.111; H 2.167 0.086 -1.879; H 2.857 -0.095 -0.255", "run_times": ["ωB97X-D3(BJ) relaxations of a neutral species, with its vibrations, and its single points in four functionals and with spin–orbit coupling, and its ions at that structure, its Hartree–Fock orbitals and its dipole in small fields, in PySCF (15 atoms): 1,387 s on 8 vCPUs (Intel Xeon).", "ωB97X-D3(BJ) single points of a neutral and its cation, with the neutral's Hartree–Fock orbitals and G0W0 levels, in PySCF (15 atoms): 183 s on 8 vCPUs (AMD EPYC)."]}